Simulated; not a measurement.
{"formula": "Ag2HgSnTe3S", "space_group": "Cm", "property": "point defect", "of": {"defect": "Ag vacancy"}, "method": {"name": "HSE06 supercell at one k-point, with the atoms held where r²SCAN+rVV10 left them after a search in PBEsol, and corrected for its size", "program": "VASP 6.6.1, with our DFT code for the band gap and the permittivities, and pydefect 0.10.1 for the correction"}, "notes": ["A shallow level's depth isn't the hybrid's own, since the model takes its mass and permittivity from the study in r²SCAN.", "The remaining notes are on the crystal's structure and ground state.", "The ground state's two gaps alone don't show whether spin–orbit coupling has inverted the bands.", "r²SCAN+rVV10 puts Cu's and Ag's filled d levels too high, so such a compound's gap is typically 0.6 to 1.1 eV too narrow, and can close."], "caution": "Some of these results are doubtful; see the notes after them.", "structure": {"cell": {"a": 8.739, "b": 8.94, "c": 7.628, "beta": 124.69}, "sites": [["Ag", "4b", 0, 0.219, 0], ["Hg", "2a", 0.5279, 0, 0.4713], ["Sn", "2a", 0.0243, 0, 0.4622], ["Te", "2a", 0.6351, 0, 0.1879], ["Te", "4b", 0.1214, 0.2446, 0.7298], ["S", "2a", 0.1451, 0, 0.2423]], "relaxed_in": "r²SCAN+rVV10", "starting_structure": "a calculated one from the Open Quantum Materials Database"}, "values": {"host_band_gap_eV": 0.55, "stable_charges": [0, -1], "transition_levels": [{"charges": "0/-1", "above_valence_band_eV": 0.03, "below_conduction_band_eV": 0.52, "kind": "shallow acceptor"}]}, "ground_state": {"method": "r²SCAN+rVV10", "program": "our DFT code", "energy_above_hull_meV_per_atom": 46, "magnetic_order": "none"}, "notes_on_the_results": {"notes": ["Charges from +1 to −1 were calculated, in a supercell of 48 atoms whose images lie 11.8 Å apart. There, at one mean-value k-point, away from Γ, VASP relaxed six defect structures with PBEsol, and then, with r²SCAN+rVV10, the best at each charge that the defect held. A relaxation stops, often at its first step in the second functional, once it is predicted to gain under 4 meV more in the first or 8 meV in the second, and that gain is counted. One that runs out of steps may have up to 50 meV left. The size correction (after Kumagai and Oba) uses a static permittivity of 12.9 to 16.4 by axis, from our DFT code's perturbation theory with r²SCAN. That functional gives this crystal a direct gap of only 0.28 eV, so the permittivity is a rough one, from a coarse k-mesh that avoids the points of high symmetry.", "VASP then ran HSE06 on two of the defect's structures and on the perfect cell, with the atoms held. Those are the states that were stable in r²SCAN or might become so, and the hybrid hasn't tested any other charge. The valence-band top is the perfect cell's highest level, moved by r²SCAN's step from its k-point to the true top, and the gap of 0.6 eV is HSE06's by our DFT code. These values leave out spin–orbit coupling, which narrows the ground state's gap by 0.10 eV.", "As the Fermi level rises through the gap, the defect's charge goes from 0 to −1. (0/−1) is shallow: no deeper state of its hole was found, and a hydrogen-like model with a calculated band mass of 0.44 free-electron masses binds it by roughly 0.028 eV. No positive state was found to be stable in the gap.", "Counting from the valence-band top, the study from r²SCAN+rVV10's energies, in the same gap, has (0/−1) shallow, about 0.028 eV from the valence-band top by a hydrogen-like model.", "At a charge of −1, its nearest S (at first 2.49 Å away) moves about 0.15 Å inwards, and its 3 nearest Te (at first 2.75 to 2.81 Å away) move about 0.25 Å inwards."], "on_the_method": {"known_error": "This sort of defect wasn't checked systematically, but donors' levels deeper than 0.1 eV were 0.3 eV from measured ones on average, and anion vacancies' 0.5 eV."}}, "run_times": {"this_property": ["Our DFT code, r²SCAN single point, 2 runs (8 atoms): 10 s (36 k-points) and 34 s (144 k-points) on 4 vCPUs (Intel Xeon).", "Our DFT code, r²SCAN single point with band energies (8 atoms, 100 k-points, bands at 147 k-points): 38 s on 16 vCPUs (Intel Xeon).", "Our DFT code, r²SCAN single point with band energies, 3 runs (8 atoms, 100 k-points): from 17 s (bands at 15 k-points) to 20 s (bands at 20 k-points) on 4 vCPUs, summing to 56 s.", "Our DFT code, HSE06 single point with band energies, 2 runs (8 atoms, 75 k-points): 3.3 min (bands at 5 k-points) and 3.8 min (bands at 4 k-points) on 16 vCPUs (AMD EPYC).", "Our DFT code, HSE06 single point (8 atoms, 75 k-points): 2.4 min on 16 vCPUs (AMD EPYC).", "Our DFT code, r²SCAN single point with band energies (8 atoms, 75 k-points, bands at 4 k-points): 21 s on 4 vCPUs (AMD EPYC).", "Our DFT code, r²SCAN DFPT permittivity and Born charges with their ground state (8 atoms, 32 k-points): 2.2 min on 16 vCPUs (AMD EPYC).", "Our DFT code, r²SCAN DFPT Γ-point phonons with their ground state (8 atoms, 32 k-points): 12 min on 16 vCPUs (AMD EPYC).", "pydefect, finite-size charge corrections, 6 runs: 2 s each on 4 vCPUs, summing to 12 s.", "Its runs, timed or not, include those on the perfect crystal, and the semilocal search for the defect's structures."]}}